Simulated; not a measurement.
{"step": "Al(Cp)* → Al* + (Cp)*", "abbreviations": {"Cp": "cyclopentadienyl, C5H5"}, "face": "θ-CuAl₂(101)", "about": "Part of a network of reactions for the thermal atomic layer deposition of CuAl2 on itself. The slab was cut from the crystal at rev-vdW-DF2's lattice (a = 6.044, c = 4.870 Å), and is 6.3 Å thick, with its lowest 42% of atoms held and Al and Cu outermost. In rev-vdW-DF2 its surface energy is 20% above that of the lowest face that was tried, (001), at chemical potentials midway between those of the film's equilibria with its two neighbouring solids. In rev-vdW-DF2's tests of this slab with Cl, CO and an adatom, a finer k-mesh than the energies' moved an energy of adsorption by up to 0.03 eV (2.5%), a wider cell (where the site was the same) by 0.01 eV (1.1%), and more held layers by 0.11 eV (10.4%), where the percentages are of those energies' mean size. By rev-vdW-DF2's static energies this ending would take up more Al even at the film's Al-poor limit, so a lone fragment here binds to a face that would probably be partly covered. The film is taken to be this form of the crystal, though it may grow in another, or be amorphous.", "method": "Plane-wave PAW DFT in our DFT code. rev-vdW-DF2 made the structures and vibrations, from starts that learned potentials proposed, and r²SCAN+rVV10, optB88-vdW and RPBE are single points on those structures. optB88-vdW is close kin to rev-vdW-DF2, so their agreement shows little, and RPBE has no dispersion, so it binds large fragments too weakly. A star marks what is adsorbed. Each fragment is alone in its cell on a clean face, where a film that grows is crowded and rough. Energies are electronic, with no zero-point energy unless they say so. The slab is Al48Cu24, with its lowest 30 atoms held, in a cell of 1.41 nm² by 22.5 Å, with a dipole correction. Its k-mesh is 2×2 shifted for structures and 3×3 shifted for energies, which are extrapolated from a Gaussian smearing of 0.2 eV. Each energy had a search for lower electronic states. rev-vdW-DF2's also tested for a magnet, and the other methods have spin only where it found one. Wavenumbers are with the slab held still, so by the reduced mass the stretch of a bond to one of its atoms is too low, by up to about half where that atom is much the lighter. Reactants and products are each at their lowest found, and apart, from runs that aren't among those timed here. Free molecules and solids were relaxed in rev-vdW-DF2 too, in cells and meshes of their own, and each method has one cutoff for them and the slab. Atoms count as bonded within 1.22 times the sum of their covalent radii plus 0.1 Å, and hollows of different stacking aren't told apart.", "search": "The learned potential PET-MAD began 32 scans, and refined the lowest. Another learned potential climbed from 32 copies of the lowest tops. DFT tried 2 of the lowest paths, and a lower one may exist. Moves between sites and conformers are taken to be faster than the step. One calculator jumped between all these structures, which is the likely cause of any warning on its trajectory's energy.", "known_errors": ["Against 15 barriers of small molecules on Ru, Rh, Ir and NiAl, derived from measurements (three are those of functionals that match molecular beams, one of them RPBE), the mean absolute error was 0.41 eV (46% of the mean size) in rev-vdW-DF2, 0.50 (55%) in r²SCAN+rVV10, 0.35 (39%) in optB88-vdW and 0.16 (18%) in RPBE. On average rev-vdW-DF2 put the 7 from the gas 0.56 eV (77%) too low, the 5 splittings on the surface 0.29 eV (31%) too low and the 3 recombinations 0.28 eV (22%) too high. In rev-vdW-DF2, 29 differences between them of over 0.2 eV (0.87 on average) were 58% off, and 86% had the right sign. So rev-vdW-DF2 missed our pass mark (0.2 eV and 25%, with differences under 50% off and 85% right in sign). RPBE met it. Trends between faces are barely tested. No measured case had a halogen, a precursor or a large ligand, or was on Mo or a silicide.", "In all 26 whole reactions that were checked against tabulated enthalpies (of metal halides, carbonyls and RuO₄), all four methods put the way from the gaseous precursor to the film too far uphill, by a mean 1.6 to 1.9 eV a molecule (47% to 57% of the mean size). Their spread doesn't show this error, and how it's shared among the steps is unknown.", "A random 162 steps were searched again on PET-MAD alone, about three times as hard and from another seed. In rev-vdW-DF2 its top was over 0.1 eV lower (about 14% of a typical barrier) in 24, and that much higher in 11. Only 10 of the lower ones were converged saddles that lead to the products, and those were at most 0.5 eV lower.", "As a test of the program alone, VASP made r²SCAN+rVV10 single points on the same structures for 1099 steps of smaller fragments without spin. Its barriers differed from our DFT code's by a mean 0.004 eV (0.6% of their mean size), and by at most 0.03."], "outcome": "The top is a saddle that was converged on DFT's forces, with a negative curvature along its mode. DFT relaxations from its two sides gave the structures before and after it. Those could stop at 0.05 eV/Å, so either may be a shelf and no true minimum.", "top_above_the_reactants_eV": {"rev-vdW-DF2": 0.49, "r²SCAN+rVV10": 0.55, "optB88-vdW": 0.5, "RPBE": 0.7, "range": "0.21 eV, 37% of their mean size (0.06 eV without RPBE)"}, "top_above_the_free_molecule_eV": {"rev-vdW-DF2": -1.14, "r²SCAN+rVV10": -1.45, "optB88-vdW": -1.07, "RPBE": -0.43, "range": "1.02 eV, 100% of their mean size (0.38 eV without RPBE)", "signs": "agree"}, "reaction_energy_eV": {"rev-vdW-DF2": 0.13, "r²SCAN+rVV10": -0.03, "optB88-vdW": 0.15, "RPBE": 0.52, "range": "0.55 eV, 265% of their mean size (0.18 eV without RPBE)", "signs": "too near zero to tell"}, "rates": {"about": "By transition-state theory, at kT/h over the highest in free energy of the top and the two sides, with no tunnelling, diffusion or count of equivalent paths. Where two fragments meet, a constant is per site, and is to be multiplied by both coverages. The adsorbate's atoms vibrate harmonically on a rigid slab, with imaginary modes and those under 50 cm⁻¹ raised to that, which understates the entropy of what is loosely bound.", "°C": [200, 300, 400], "forward": {"rev-vdW-DF2_zero_point_change_to_the_top_eV": -0.04, "rev-vdW-DF2_prefactor_over_the_top_at_300_°C_per_s": "1.1e+12", "log10_rate_constant_per_s": {"rev-vdW-DF2": [7.2, 8.1, 8.7], "r²SCAN+rVV10": [6.6, 7.6, 8.3], "optB88-vdW": [7.1, 8.0, 8.6], "RPBE": [5.0, 6.2, 7.1], "range": [2.2, 1.9, 1.6], "range_without_RPBE": [0.6, 0.5, 0.4]}}, "backward": {"rev-vdW-DF2_zero_point_change_to_the_top_eV": -0.01, "rev-vdW-DF2_prefactor_over_the_top_at_300_°C_per_s": "3.9e+12", "log10_rate_constant_per_s": {"rev-vdW-DF2": [8.8, 9.5, 10.0], "r²SCAN+rVV10": [6.6, 7.7, 8.4], "optB88-vdW": [9.0, 9.6, 10.1], "RPBE": [10.9, 11.2, 11.4], "range": [4.3, 3.5, 3.0], "range_without_RPBE": [2.4, 1.9, 1.7]}}, "from_the_gas": {"about": "Of an ideal gas that is trapped at every collision, and then either leaves or takes this step, on 15 sites a nm².", "collisions_per_site_and_s_at_10_Pa": [8400.0, 7600.0, 7100.0], "log10_chance_per_collision": {"rev-vdW-DF2": [0.0, 0.0, 0.0], "r²SCAN+rVV10": [0.0, 0.0, 0.0], "optB88-vdW": [0.0, 0.0, 0.0], "RPBE": [-0.2, -0.5, -0.8], "range": [0.2, 0.5, 0.8], "range_without_RPBE": [0.0, 0.0, 0.0]}}}, "in_rev-vdW-DF2": {"apart": {"Al(Cp)*": "Al to 3 Al and 1 Cu", "Al*": "Al to 5 Al and 1 Cu", "(Cp)*": "C to 1 Al; C to 1 Cu"}, "along_the_path": {"before": {"eV_against_the_top_on_the_structures_mesh": -0.46, "parting_Al1–C6_Å": 2.26, "bonded": "Al to 3 Al and 1 Cu"}, "top": {"eV_against_the_top_on_the_structures_mesh": 0.0, "parting_Al1–C6_Å": 2.43, "bonded": "Al to 5 Al and 1 Cu; C to 1 Al"}, "after": {"eV_against_the_top_on_the_structures_mesh": -0.12, "parting_Al1–C6_Å": 3.32, "bonded": "Al to 5 Al and 1 Cu; C to 1 Cu; C to 1 Al"}}, "at_the_top": {"bonds_to_the_slab_Å": {"Al1–Cu(s)": [2.51], "Al1–Al(s)": [2.69, 2.77, 2.79, 2.81, 3.02], "C4–Al(s)": [2.33]}, "own_bonds_Å": {"C2–C4": 1.43, "Al1–C6": 2.43, "C4–C6": 1.45, "C6–C8": 1.42, "C2–C10": 1.41, "C8–C10": 1.41}, "bader_charge_e": -0.16, "bader_charges_e": {"Al1": 0.47, "C2": -0.09, "C4": -0.35, "C6": -0.3, "C8": -0.07, "C10": -0.05}, "work_function_eV": {"clean": 4.6, "with_it": 4.24}, "d_band_centre_of_the_bonded_atoms_when_clean_eV": -3.3, "largest_move_of_a_slab_atom_Å": 0.43, "wavenumbers_cm-1": "48i 44 53 112 144 169 200 228 240 561 570 732 736 752 807 817 840 875 975 993 1045 1055 1102 1237 1318 1338 1410 1421 3074 3093 3112 3116 3138", "structure_Å": "Al1 0.00 0.00 0.84; C2 0.69 3.58 2.43; H3 1.03 4.60 2.25; C4 1.51 2.42 2.37; H5 2.61 2.42 2.38; C6 0.68 1.30 2.77; H7 1.09 0.36 3.14; C8 -0.62 1.81 3.03; H9 -1.47 1.22 3.36; C10 -0.62 3.19 2.78; H11 -1.48 3.86 2.87; Al(s) 0.22 0.08 -1.96; Al(s) -1.70 1.59 -0.69; Al(s) 1.23 -2.32 -0.65; Cu(s) 2.23 -0.02 -0.30; Al(s) 1.18 2.38 0.06; Al(s) -1.96 -1.65 0.01"}}, "notes": ["No barrier was sought between the gas and its adsorbed state."], "run_times": ["a search for a fragment's poses with the learned potential PET-MAD (83 atoms): 705 s on 16 vCPUs (Intel Xeon).", "a search for a step's saddles with the learned potential PET-MAD (83 atoms): 2,258 s on 16 vCPUs (Intel Xeon).", "rev-vdW-DF2 search for a saddle and its ends in our DFT code, with the learned potential PET-MAD choosing the steps, 2 runs (83 atoms): 144 to 1,637 s each on 16 vCPUs (AMD EPYC, Intel Xeon).", "rev-vdW-DF2 relaxation of a slab in our DFT code (72 atoms): 53 s on 16 vCPUs (Intel Xeon).", "rev-vdW-DF2 single point on a slab in our DFT code, with a search for lower electronic states, 3 runs (72 to 83 atoms): 18 to 455 s each on 16 vCPUs (AMD EPYC, Intel Xeon).", "r²SCAN+rVV10 single point on a slab in our DFT code, with a search for lower electronic states, 2 runs (72 to 83 atoms): 152 to 175 s each on 16 vCPUs (Intel Xeon).", "optB88-vdW single point on a slab in our DFT code, with a search for lower electronic states, 2 runs (72 to 83 atoms): 28 to 35 s each on 16 vCPUs (AMD EPYC).", "RPBE single point on a slab in our DFT code, with a search for lower electronic states, 2 runs (72 to 83 atoms): 21 to 39 s each on 16 vCPUs (AMD EPYC).", "searches for saddles and their ends with a learned potential, and not DFT (83 atoms): 38 s on one shared H100.", "rev-vdW-DF2 force constants of an adsorbate by finite differences in our DFT code, 2 runs (83 atoms): 393 to 670 s each on 16 vCPUs (AMD EPYC, Intel Xeon)."]}